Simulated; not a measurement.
{"film": "amorphous In–Ga–Zn oxide (In:Ga:Zn = 2:1:3)", "defect": "two H in an oxygen vacancy", "method": "Plane-wave PAW DFT in VASP 6.6.1, with the potentials In_d, Ga_d_GW, Zn, O and H, at 450 eV, in a periodic amorphous cell of about 72 metal atoms, made self-consistent at the one k-point (¼, ¼, ¼). Each run begins with a rough one in PBEsol, which in a charged cell gives a BRMIX warning, as it starts from neutral atoms. Every run is a single point at a structure that r²SCAN relaxed in our DFT code, in a cell that a learned potential had quenched. A defect's structure is a minimum from a search about one site. It needn't be the lowest there, nor its charge the stable one. The cell has one defect for about 100 O, and a uniform background cancels any charge. Its O are matched to the perfect film's by the least movement, which also names any vacant site, and a distance from the defect is from the nearest of that site and its H. r²SCAN and LAK are meta-GGAs, and HSE06 is a screened hybrid. A quadrupole coupling, as NMR sees it, is C_Q = eQV_zz/h, where V_zz is the largest principal value in size of the electric field gradient at the nucleus, with the atoms at rest and no spin. η is that tensor's asymmetry, from 0 to 1, and near 1 the sign of C_Q means little. Q is 2.85783 for ²H, −25.58 for ¹⁷O, 772 for ¹¹⁵In, 107 for ⁷¹Ga and 122 for ⁶⁷Zn, in mb (Pyykkö, Mol. Phys. 116, 1328, 2018), the last good to 8%. The cores are frozen, so their polarisation is left out. The atoms described are any H, any hydroxyl's O, the nearest metal to any H on metal and, where electrons are trapped, the nearby metal or pair of metals whose spheres gain most s electrons in r²SCAN. Beside an H, those must also match the metals that hold the electrons in our DFT code. If that leaves no O or no metal, the most changed one is added, which is that within 4 Å whose 1s level the defect moves most, up or down. In, Ga and Zn count as bonded to O within 2.65, 2.35 and 2.5 Å, and to H within 2.45, 2.2 and 2.25, and H to O within 1.3.", "film's_making": "The film is modelled by 7 cubic, periodic and stoichiometric cells of 162 atoms, with no surface and no hydrogen of their own. A learned potential cooled each from a melt, at 10 K/ps from 1,900 to 700 K, at no pressure. 3 more of this film's cells were dropped for beginning to crystallise. r²SCAN relaxed the cells to zero pressure, though a cube keeps a shear stress of about 1 GPa, and aged them: it put a vacancy (neutral, and +2) or a proton at each O, or a hydride beside each metal atom, relaxed, undid that and relaxed again, and kept any form that was over 0.04 eV lower with no O–O or metal–metal bond. A wider search can still find lower ones. A sputtered or ALD film isn't made so, and its structure may differ.", "known_errors": "Against PySCF's r²SCAN with all electrons in 11 small molecules, the gradients at In, Ga and Zn were on average 10 to 12% too small with the usual potentials, and 2 to 4% with semicore ones, which free the next s and p shells. With either they were about 4% too small at O, and 3% too large at H. In four cells of amorphous InGaZnO₄, semicore potentials raised In's by 10%, Ga's by 9% and Zn's by 4%. No value here is corrected for that. In five defects' cells with the usual potentials, a cutoff of 600 eV or four k-points moved an element's in r²SCAN by under 1% on average. No larger cell was tried, and no second code has repeated a film.", "lab_check": "Against seven measured couplings of Zn, Ga and O in crystalline oxides and hydroxides, r²SCAN's median miss was 20%, which misses our bar of 15%, LAK's 20% and HSE06's 18%. r²SCAN's were 20 to 26% too small at three Ga, 43% at the one Zn, and up to 17% too large at three O. With semicore potentials, which we tried afterwards, its median miss was 18%. We found none at In or H, or in a film.", "series": "Quadrupole couplings: pairs of H in oxygen vacancies in amorphous In–Ga–Zn oxide (In:Ga:Zn = 2:1:3)", "cell": {"name": "cell 2, site 155", "atoms_with_no_defect": "In24 Ga12 Zn36 O90", "side_Å": 12.63, "film's_density_g/cm³": 6.06}, "charge": "+2", "hydrogen_is": "one H on metal and a hydroxyl", "metals_about_the_vacant_site_in_the_perfect_film": "InZn3", "atoms_within_4_Å_of_the_defect_or_described_below,_by_their_numbers_in_this_cell,_xyz_in_Å": "the vacant site: -3.20 1.82 -1.33; H 161: 0.00 0.00 0.00; H 162: -1.01 -0.94 -0.78; O 128: -1.91 -1.28 -0.95; Zn 64: -3.09 0.28 -0.52; Ga 30: -0.16 1.40 -1.16; In 14: 0.23 -1.09 1.51; O 100: -3.33 0.30 -2.50; O 146: -1.74 1.60 -0.06; Zn 70: -2.04 3.51 -0.68; Zn 38: -2.43 1.76 -3.36; O 103: 0.26 -2.67 0.16; O 83: 1.72 1.22 -1.20; O 91: -3.84 3.85 -0.11; In 13: -1.77 -3.10 0.14; In 15: -5.42 2.98 -0.96; In 3: -2.09 -1.58 -3.07; O 98: -2.30 3.71 -2.93; O 136: -0.64 0.87 -2.88; O 111: -0.76 -3.22 -2.43; O 99: 2.35 -0.82 1.38; Zn 60: -1.23 1.89 1.84; O 113: -1.88 -1.79 1.91; Zn 36: -5.17 0.00 -2.64; O 151: -0.33 0.40 2.98; O 144: -6.15 1.62 -2.27; Ga 32: 0.98 -3.28 -1.51; O 84: -4.35 -0.19 0.83; O 158: 2.16 -1.83 -1.78; O 82: -0.06 3.29 -1.15; In 4: 2.09 0.01 -2.88; O 75: -6.04 2.03 0.89; Ga 33: -4.73 1.25 1.95; Zn 62: 3.24 -1.69 -0.21; O 78: -3.20 2.29 2.34; O 138: -3.88 -3.19 0.13; In 1: 2.12 3.20 -0.55; O 134: -4.78 3.59 -4.41; Ga 35: 3.58 0.61 1.53; O 133: 0.13 3.21 2.38", "nuclei": [{"nucleus": "²H of atom 161", "is": "an H on metal", "neighbours_(and_how_many_O_each_metal_has)": "Ga at 1.82 Å (4 O), In at 1.88 Å (5 O); nearest O at 2.37 and 2.42 Å; H at 1.58 Å", "C_Q_MHz": {"r²SCAN": 0.065, "LAK": 0.068, "HSE06": 0.068}, "η": {"r²SCAN": 0.28, "LAK": 0.26, "HSE06": 0.28}}, {"nucleus": "²H of atom 162", "is": "a hydroxyl's H", "neighbours_(and_how_many_O_each_metal_has)": "nearest O at 0.980 and 2.34 Å; its O has Zn at 2.00 Å (4 O), In at 2.14 Å (5 O), In at 2.15 Å (5 O); H at 1.58 Å", "C_Q_MHz": {"r²SCAN": 0.249, "LAK": 0.247, "HSE06": 0.252}, "η": {"r²SCAN": 0.05, "LAK": 0.05, "HSE06": 0.04}}, {"nucleus": "¹⁷O of atom 128", "is": "a hydroxyl's O", "neighbours_(and_how_many_O_each_metal_has)": "Zn at 2.00 Å (4 O), In at 2.14 Å (5 O), In at 2.15 Å (5 O); H at 0.980 Å", "from_the_defect_Å": 0.98, "in_the_perfect_film": "Zn at 1.92 Å (4 O), In at 2.05 Å (5 O), In at 2.08 Å (5 O), Zn at 2.48 Å (5 O)", "moved_from_there_Å": 0.9, "in_the_perfect_film_in_r²SCAN": {"C_Q_MHz": 3.46, "η": 0.07}, "C_Q_MHz": {"r²SCAN": -5.53, "LAK": -5.89, "HSE06": -5.46}, "η": {"r²SCAN": 0.11, "LAK": 0.11, "HSE06": 0.13}}, {"nucleus": "⁷¹Ga of atom 30", "is": "the nearest metal to an H on metal", "neighbours": "O at 1.86, 1.89, 1.89 and 1.93 Å; H at 1.82 Å; nearest metal Zn at 2.87 Å", "from_the_defect_Å": 1.82, "in_the_perfect_film": "O at 1.84, 1.85, 1.85 and 1.86 Å; nearest metal Zn at 2.99 Å", "moved_from_there_Å": 0.15, "in_the_perfect_film_in_r²SCAN": {"C_Q_MHz": -8.1, "η": 0.37}, "C_Q_MHz": {"r²SCAN": -9.5, "LAK": -9.6, "HSE06": -10.1}, "η": {"r²SCAN": 0.44, "LAK": 0.44, "HSE06": 0.53}}], "other_atoms_within_4_Å": {"columns": "the atom (and its neighbours), its distance from the defect in Å, C_Q in MHz in the perfect film in r²SCAN, the same here in r²SCAN, LAK and HSE06, and η here in r²SCAN", "rows": ["Zn 64 (4 O) 1.74 15.9 19.9 20.5 20.5 0.61", "In 14 (5 O and 1 H, was 6 O) 1.88 207 -75 -75 -80 0.83", "O 100 (InZn3, was InGaZn2) 1.92 -3.01 1.65 1.59 1.65 0.30", "O 146 (GaZn3, was InGaZn2) 1.94 -2.44 2.18 2.12 2.18 0.41", "Zn 70 (5 O) 2.15 30.4 -24.1 -24.4 -24.8 0.76", "Zn 38 (4 O, was 5 O) 2.18 16.5 -18.3 -18.5 -18.9 0.64", "O 103 (In3Ga, was In2Ga) 2.34 4.53 2.76 2.59 2.84 0.89", "O 83 (In2Ga) 2.42 4.49 4.92 4.60 5.14 0.54", "O 91 (In2Zn) 2.46 -3.60 5.47 5.12 5.67 0.64", "In 13 (5 O) 2.47 366 389 385 405 0.14", "In 15 (4 O, was 5 O) 2.53 -310 435 430 458 0.78", "In 3 (5 O) 2.61 -327 -220 -219 -232 0.56", "O 98 (InGaZn2) 2.64 2.60 3.29 3.14 3.41 0.62", "O 136 (GaZn2) 2.79 -3.46 -3.70 -3.53 -3.84 0.89", "O 111 (In2Ga) 2.83 3.36 2.99 2.66 3.31 0.69", "O 99 (In2GaZn) 2.85 -1.44 1.38 1.29 1.45 0.86", "Zn 60 (4 O) 2.92 -18.7 -17.7 -18.1 -18.4 0.38", "O 113 (In2Zn2) 2.95 5.68 5.20 4.81 5.48 0.26", "Zn 36 (4 O) 2.99 -21.7 -17.9 -18.1 -18.7 0.90", "O 151 (InGaZn2) 3.02 -4.12 4.04 3.83 4.20 0.88", "O 144 (InZn2, was In2Zn2) 3.11 3.10 -3.70 -3.46 -3.95 0.85", "Ga 32 (5 O) 3.15 7.4 7.6 7.6 7.8 0.32", "O 84 (InGaZn2) 3.16 2.11 2.09 1.95 2.19 0.36", "O 158 (InGaZn2) 3.34 4.03 4.13 3.91 4.29 0.25", "O 82 (In2GaZn) 3.47 2.46 -2.71 -2.60 -2.83 0.87", "In 4 (5 O) 3.56 152 178 177 191 0.57", "O 75 (InGaZn) 3.61 4.26 4.20 4.00 4.35 0.72", "Ga 33 (4 O) 3.66 -8.1 -8.0 -7.9 -8.4 0.90", "Zn 62 (4 O) 3.66 29.9 29.3 29.9 29.8 0.73", "O 78 (InGaZn2) 3.70 -2.92 -3.15 -3.05 -3.24 0.64", "O 138 (InGaZn2) 3.76 -1.46 1.84 1.76 1.87 0.56", "In 1 (6 O) 3.88 -229 294 292 310 0.67", "O 134 (Ga2Zn) 3.89 4.40 4.76 4.41 4.96 0.46", "Ga 35 (4 O) 3.95 18.5 20.0 19.9 20.9 0.47", "O 133 (Zn3) 4.00 -1.90 -2.03 -1.97 -2.08 0.72"]}, "run_times": ["r²SCAN ground state, with core levels and field gradients, in VASP, 2 runs (162 to 163 atoms): 803 to 1,687 s each on 16 vCPUs (AMD EPYC, Intel Xeon).", "LAK ground state, with core levels and field gradients, in VASP (163 atoms): 780 s on 16 vCPUs (Intel Xeon).", "HSE06 ground state, with core levels and field gradients, in VASP (163 atoms): 3,700 s on 16 vCPUs (AMD EPYC)."]}